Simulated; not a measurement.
{"formula": "Ca2NiSbO6", "space_group": "P-1", "property": "magnetic ordering temperature, exchange couplings and magnons", "method": {"name": "r²SCAN+U (U = 2.4 eV on Ni) fit to collinear orders' energies, with a classical Monte Carlo", "program": "The DFT code and UppASD 6.0.2", "known_error": "On oxides and fluorides with a U it was mostly too low, and came within a quarter of the measured ordering temperature for 7 of 9 in our first test but only 1 of 11 in a second, where it gave 0.1 to 2 times the measured one, and it was far too high for a ferromagnetic iodide."}, "notes": ["These values belong to the calculated collinear order, which may well not be the real one, and another order would have others.", "The couplings are from the energies of collinear orders, with the relaxed crystal held. 26 runs were made, in cells of up to 80 atoms. The k-meshes have 24 to 48 points.", "The model leaves out anisotropy, which can hold a collinear order against a small gain.", "The Curie–Weiss temperature is much rougher than an ordering temperature, and can have the wrong sign where couplings compete.", "A coupling's neighbours are the number of such pairs that an atom of its first site has, on average.", "With the same couplings, quantum spins S would have mean-field and Curie–Weiss temperatures (S + 1)/S times as large as these classical ones.", "With a U the couplings and magnons may still be too strong. Classical spins order too low, which can hide that in the temperature.", "An element's sites are numbered as they come in the structure.", "The values leave out spin–orbit coupling.", "The remaining notes are on the crystal's structure and ground state.", "In our tests on oxides, the gap in r²SCAN with a U missed measured ones by 0.5 eV on average, and was about as often too wide as too narrow.", "r²SCAN+U can choose the wrong magnetic order, or give one to a crystal that really has none.", "With a U, an order of the d orbitals can distort a crystal far more than it really does."], "caution": "Some of these results are doubtful; see the notes after them.", "values": {"curie_temperature_K": null, "mean_field_temperature_K": null, "curie_weiss_temperature_K": 9.4, "model_keeps_the_order": false, "magnon_bandwidth_meV": null, "mean_spins_with_what_they_induce_μB": {"Ni2": 1.0, "Ni1": 1.0}, "chief_couplings": [{"pair": "Ni2–Ni1", "distance_Å": 5.32, "neighbours": 2, "J_meV": 0.24}, {"pair": "Ni2–Ni1", "distance_Å": 5.34, "neighbours": 2, "J_meV": 0.5}, {"pair": "Ni2–Ni1", "distance_Å": 5.47, "neighbours": 2, "J_meV": -0.37}, {"pair": "Ni2–Ni1", "distance_Å": 5.52, "neighbours": 2, "J_meV": 0.04}, {"pair": "Ni1–Ni1", "distance_Å": 5.45, "neighbours": 2, "J_meV": -0.3}, {"pair": "Ni1–Ni1", "distance_Å": 7.56, "neighbours": 2, "J_meV": 0.37}, {"pair": "Ni1–Ni1", "distance_Å": 8.02, "neighbours": 2, "J_meV": 0.48}, {"pair": "Ni2–Ni2", "distance_Å": 5.57, "neighbours": 2, "J_meV": 0.42}, {"pair": "Ni2–Ni2", "distance_Å": 7.52, "neighbours": 2, "J_meV": 0.15}, {"pair": "Ni2–Ni2", "distance_Å": 7.56, "neighbours": 2, "J_meV": 0.17}, {"pair": "Ni2–Ni2", "distance_Å": 8.02, "neighbours": 2, "J_meV": 0.32}]}, "structure": {"cell": {"a": 5.45, "b": 5.572, "c": 7.517, "alpha": 89.47, "beta": 89.76, "gamma": 86.6}, "sites": [["Ca", "2i", 0.0056, 0.5525, 0.2494], ["Ca", "2i", 0.4858, 0.0509, 0.2495], ["Ni", "1a", 0, 0, 0], ["Ni", "1h", 0.5, 0.5, 0.5], ["Sb", "1b", 0, 0, 0.5], ["Sb", "1e", 0.5, 0.5, 0], ["O", "2i", 0.0917, 0.0275, 0.7556], ["O", "2i", 0.1917, 0.28, 0.4539], ["O", "2i", 0.2156, 0.308, 0.0426], ["O", "2i", 0.2947, 0.8025, 0.0463], ["O", "2i", 0.3033, 0.7903, 0.45], ["O", "2i", 0.408, 0.5323, 0.7438]], "relaxed_in": "r²SCAN+U (U = 2.4 eV on Ni)", "starting_structure": "a calculated one from the Alexandria database"}, "ground_state": {"method": "r²SCAN+U", "program": "dft", "energy_above_hull_meV_per_atom": 44, "magnetic_order": "ferromagnetic", "kind_of_order_is_decided_in_this_method": false}, "notes_on_the_results": {"notes": ["They are fitted to E = −Σ J e·e over pairs of unit vectors, so a positive J favours parallel spins. There are 16 couplings, out to 9.3 Å, which take in those of longer bonds. Of the couplings, 5 are too small to tell from none, and taken as none. The fit has no separate term for 2 bonds within that reach, the shortest at 9.27 Å, so their couplings are either missing or taken in by others. The fit misses the energies by 0.05 meV per spin, where those energies span 3.5 meV per spin. So large a misfit could hide weak couplings that matter, so the results are rough. One of the orders lies 0.58 meV per spin below the calculated order.", "All of one atom's couplings add up to: Ni2 +2.93, Ni1 +1.91 meV.", "Cooled in UppASD, the model ends in another collinear order, 0.56 meV per spin below this order. That gain is 31.5% of the cooled state's energy. In that state the Ni2–Ni1 pairs at 5.47 Å that are parallel in this order have a mean cosine of −1.00, and the Ni2–Ni2 pairs at 5.57 Å that are parallel in this order have a mean cosine of −1.00.", "In a classical Monte Carlo (UppASD) the cooled state orders at 11 K, against 14 K in mean field. Since that state isn't the collinear order that was calculated, neither of its temperatures is given as a value.", "The remaining notes are on the crystal's structure and ground state.", "The crystal's relaxation began in space group P2_1/c with 20 atoms in the primitive cell, and didn't keep that symmetry.", "The magnetic order is undecided, since the lowest states are too close to rank with confidence.", "The gap depends on the order: in r²SCAN+U and on the same k-points, another state, with opposed spins and no net moment, has a gap that is 0.17 eV wider."]}, "run_times": {"this_property": ["r²SCAN+U single point, 26 runs (spin-polarised): from 28 s (40 atoms, 48 k-points) to 95 s (80 atoms, 24 k-points) on 16 vCPUs (AMD EPYC), summing to 26 min.", "UppASD, classical Heisenberg Monte Carlo temperature scan with the model's ground state (4 spins and 30 couplings per cell, supercells of some thousands of spins): 30 s on 16 vCPUs (AMD EPYC).", "Together these used 7.1 vCPU-hours."]}}